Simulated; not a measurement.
{"formula": "BaB2Se4", "space_group": "Cccm", "property": "point defect", "of": {"defect": "Ba vacancy"}, "method": {"name": "r²SCAN+rVV10 supercell at one k-point, searched from several starting structures in PBEsol, corrected for its size, and set against HSE06's band edges", "program": "VASP 6.6.1, with our DFT code for the band edges and the permittivity, and pydefect 0.10.1 for the correction", "known_error": "This sort of defect wasn't checked systematically, but donors' levels deeper than 0.1 eV were 0.4 eV from measured ones on average, and anion vacancies' 0.6 eV, and localised holes were up to 0.8 eV too deep; formation energies were 0.5 eV off for Schottky and Frenkel pairs, nearly all in halides, and a like calculation of neutral oxygen vacancies was 0.8 eV off."}, "notes": ["Charges from +4 to −2 were calculated, in a supercell of 56 atoms whose images lie 11.1 Å apart. There, at one mean-value k-point, away from Γ, VASP relaxed 44 defect structures with PBEsol, and then, with r²SCAN+rVV10, the best at each charge that the defect held. A relaxation stops, often at its first step in the second functional, once it is predicted to gain under 4 meV more in the first or 8 meV in the second, and that gain is counted. One that runs out of steps may have up to 50 meV left. The size correction (after Kumagai and Oba) uses a static permittivity of 7.5 to 9.9 by axis.", "At a charge of 0 or above, the vacancy's holes can bond the anions around it in many ways. So further starting structures brought those anions together, or moved one towards the empty site. The most promising new structures, if any, were also relaxed in r²SCAN+rVV10, and count where it finds them clearly lower. A still lower one isn't ruled out.", "The remaining notes are on the crystal's structure and ground state.", "The crystal lies 16 meV per atom above another structure of this formula, one built by analogy with a form of BaB₂S₄, in space group Cc.", "The gap in r²SCAN+rVV10 is typically 20 to 30% too narrow, by our tests."], "caution": "Some of these results are doubtful; see the notes after them.", "values": {"host_band_gap_eV": 2.54, "stable_charges": [0, -1, -2], "transition_levels": [{"charges": "0/-1", "above_valence_band_eV": null, "below_conduction_band_eV": null}, {"charges": "-1/-2", "above_valence_band_eV": 0.86, "below_conduction_band_eV": 1.68, "kind": "hole localised at the defect"}], "formation_energy_with_fermi_level_at_valence_band_top_eV": {"0": 2.08, "-1": 2.66, "-2": 3.51}, "formation_energy_with_fermi_level_in_mid_gap_eV": 0.97, "growth_for_these_energies": {"favours_the_defect": "most", "chemical_potentials_from_elements_at_0_K_eV": {"Ba": -4.84}, "in_equilibrium_with": ["the phases into which the crystal would decompose, in its place", "solid Ba₂B₄Se₁₃ from the Materials Project", "solid Ba₇B₄Se₁₃ from the Materials Project"]}, "unpaired_electrons": {"0": 0, "-1": 1, "-2": 0}}, "structure": {"cell": {"a": 5.542, "b": 11.079, "c": 11.089}, "sites": [["Ba", "4a", 0, 0, 0.25], ["B", "8l", 0.0002, 0.2517, 0], ["Se", "8k", 0.25, 0.25, 0.1393], ["Se", "8l", 0.2495, 0.8894, 0]], "relaxed_in": "r²SCAN+rVV10", "starting_structure": "a calculated one, made by putting other elements into a structure from the Materials Project or the Crystallography Open Database and relaxing it with the learned potential PET-OMat"}, "ground_state": {"method": "r²SCAN+rVV10", "program": "our DFT code", "energy_above_hull_meV_per_atom": 16, "magnetic_order": "none"}, "notes_on_the_results": {"notes": ["Aligned by the mean electrostatic potential, HSE06's valence-band top lies 0.30 eV below r²SCAN+rVV10's, and its conduction-band bottom 0.36 eV above r²SCAN+rVV10's, whose gap is 1.87 eV with the supercell's settings. Unless it is said below, a deep level stays put while those edges move, so its depth changes by that edge's shift.", "The level (0/−1) isn't settled, since if the localised hole comes out too deep, it comes out too near the valence band. The crossing (0/−2) doesn't depend on that, and lies 0.72 eV above the valence-band top. At the level (−1/−2) the hole is localised on a single Se (one with 2 B and 1 Ba neighbours). Its energy is taken from the orbital that it empties, in the distorted cell with that orbital filled, since r²SCAN would spread it out, and moves with the valence-band top from r²SCAN to HSE06. In our tests holes that spread this far over their neighbours came out 0.2 to 0.3 eV too deep in a cell of the usual size.", "At a charge of −2, its 8 nearest Se (at first 3.33 Å away) move about 0.05 Å inwards, and its 4 nearest B (at first 3.93 Å away) move about 0.05 Å inwards. At a charge of 0, its 8 nearest Se (at first 3.33 Å away) move by up to 0.3 Å inwards, and its 4 nearest B (at first 3.93 Å away) move about 0.1 Å inwards, and two Se have formed a bond of 2.40 Å. At a charge of −1 the defect has the localised hole. 41% of its orbital is on one Se, with 24% in all on three more Se nearby. The first Se's 2 bonds to B, of 2.05 Å, lengthen by 0.01 Å, and its bond to Ba, of 3.36 Å, lengthens by 0.16 Å.", "These energies put the crystal 13 meV per atom above its competing phases of other formulas, which is within the functional's error, so it is taken as level with them, which narrows the chemical potentials' range or fixes them.", "The following capture's numbers are only for information, and aren't settled, since the carrier is loosely trapped, and in GaN such a one's emission came out 0.8 eV too low. At a charge of −1 the defect can capture an electron from the conduction-band bottom, which frees 1.68 eV. The atoms then move, by 3.1 amu^½ Å in mass-weighted distance, and give 0.22 eV to phonons, so the emission peaks at 1.47 eV. Of that relaxation, 0.08 eV is the correction for the cell's size, mostly for the ions' polarisation beyond it. The motion and its forces are only those within the cell. By the forces that set off that motion, the phonons' mean energy is 38 meV, and so the Huang–Rhys factor is 5.6. That makes the band 0.21 eV wide at half its height in the cold, and 0.27 eV at 300 K. The two states' parabolas cross 2.5 eV up, which is the classical barrier to capture without light. Any error in HSE06's gap passes into these energies.", "These further numbers aren't settled. A state at a charge of +1 isn't counted, since this method can't put a further, loosely held hole on the same footing as the trapped first one. If it is counted, then by r²SCAN+rVV10's own states, at +4, +3, +2, +1, 0, −1 and −2, without the trapped one, (+1/0) lies 0.07 eV above the valence-band top. A carrier in a wide orbital is counted from its band edge there, and moves with it from r²SCAN to HSE06. The energy of so spread a hole depends on the cell. At its one k-point, the perfect crystal's highest filled level lies 0.23 eV below the valence-band top.", "These numbers aren't settled, and are only for information. Counted from the valence-band top, the runs put the level (0/−1) at 0.58 eV.", "With the Fermi level less than 0.78 eV below the conduction-band bottom its energy is below zero, so it would form until it had pushed the Fermi level back.", "The charge −1 is stable by only 0.14 eV, which is within this method's error, so it may not be stable at all. HSE06 often makes so wide a gap too narrow, by a few tenths of an eV or, in the widest, by over 2 eV, so levels may lie further from one edge or both than is given, and one just inside the true gap may be missed. The edges' error also passes into the formation energies of charged states, and of those with a shallow or localised carrier."]}, "run_times": {"this_property": ["Our DFT code, r²SCAN single point, 2 runs (14 atoms): 9 s (24 k-points) and 20 s (144 k-points) on 4 vCPUs (AMD EPYC).", "Our DFT code, r²SCAN single point with band energies (14 atoms, 24 k-points, bands at 56 k-points): 12 s on 16 vCPUs (AMD EPYC).", "Our DFT code, r²SCAN single point with band energies, 2 runs (14 atoms): 12 s (81 k-points, bands at 4 k-points) and 13 s (24 k-points, bands at 8 k-points) on 4 vCPUs.", "Our DFT code, HSE06 single point with band energies (14 atoms, 24 k-points, bands at 1 k-point): 96 s on 16 vCPUs (Intel Xeon).", "Our DFT code, r²SCAN DFPT Γ-point phonons, permittivity and Born charges with their ground state (14 atoms, 48 k-points, further k-points of its own for the field's response): 2.6 min on 16 vCPUs (Intel Xeon).", "pydefect, finite-size charge corrections, 50 runs: 1 to 3 s each on 4 vCPUs (AMD EPYC), summing to 1.7 min.", "Its runs, timed or not, include those on the perfect crystal, and any on an element, but not those behind its hull of competing phases."]}}